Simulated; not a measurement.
{"formula": "La3NiSi3", "space_group": "Imm2", "property": "surface energy and work function", "of": {"face": "(1 0 1)", "terminations": ["La, with Ni at 0.45 Å beneath it as cut", "Si, with La at 0.55 Å, Si at 1.07 Å, La at 1.80 Å and Si at 2.31 Å beneath it as cut"]}, "method": {"name": "r²SCAN on a slab", "program": "dft", "known_error": "In our r²SCAN tests on four faces of Fe and Ni, work functions were 0.25 to 1.0 eV too low, and Fe's mean surface energy matched measurement; other magnets' are untested."}, "notes": ["The slab was started in the crystal's magnetic order, and no other was tried at the face.", "The surface stress is rough: in our test on one face of a metal, it went from 0.8 to 1.9 N/m with the mesh and the thickness.", "The cut breaks 16.9 La–Si (3.13 to 3.36 Å), 9.7 La–La (3.87 to 3.96 Å), 4.8 La–Ni (3.25 Å), 2.4 Ni–Si (2.35 Å) and 2.4 Si–Si (2.51 Å) bonds per nm², for the two new faces together.", "The slab's two sides differ, so its energy and stress are their means, and any pair of numbers is in the order of the terminations.", "The slab is bare and stoichiometric. A learned potential (PET-OMat) chose its cut and starting positions, from which r²SCAN relaxed it, with its middle held. A reconstruction may have been missed, and no other thickness was tried."], "caution": "The crystal's structure or ground state is in some doubt; see the notes after the results.", "values": {"mean_surface_energy_J_per_m2": 1.16, "work_function_eV": [2.75, 3.52], "mean_tensile_surface_stress_averaged_over_directions_N_per_m": 0.8, "outer_atoms_move_out_from_slab_middle_A": [{"La": -0.01}, {"Si": -0.15}]}, "structure": {"cell": {"a": 4.088, "b": 4.414, "c": 18.307}, "sites": [["La", "2a", 0, 0, 0], ["La", "2a", 0, 0, 0.3647], ["La", "2b", 0, 0.5, 0.6797], ["Ni", "2b", 0, 0.5, 0.1131], ["Si", "2a", 0, 0, 0.5499], ["Si", "2a", 0, 0, 0.8166], ["Si", "2b", 0, 0.5, 0.2373]], "relaxed_in": "r²SCAN", "starting_structure": "a calculated one from the Materials Project", "slab": {"atoms": 21, "thickness_A": 12.0, "surface_cell": {"a": 4.41, "b": 9.63, "gamma": 103.2}}}, "ground_state": {"method": "r²SCAN", "program": "dft", "energy_above_hull_meV_per_atom": 27, "magnetic_order": "ferromagnetic", "kind_of_order_is_decided_in_this_method": false}, "notes_on_the_results": {"notes": ["Another cut of this face gives 1.16 J/m², as the mean of its two sides.", "The remaining notes are on the crystal's structure and ground state.", "Learned potentials relaxed some other structures of this formula and put them higher, and DFT didn't calculate them, so one may still be lower.", "The magnetic order is undecided, since a rougher run with opposed spins, which are slight within the atomic spheres, ended near or below parallel spins and wasn't followed up. DFT often gives a metal weak moments that the real one lacks, so this one's may not be real."]}, "run_times": {"this_property": ["The learned potential PET-OMat, first guess at the structure, which DFT may not use (7 atoms): 7 s on 4 vCPUs (AMD EPYC).", "The learned potential PET-OMat, screening and relaxations of candidate slabs, 3 runs (at most 96 atoms): from 47 s (1 face) to 2.3 min (13 faces) on 16 vCPUs (AMD EPYC), summing to 3.9 min.", "r²SCAN relaxation in a fixed cell, 5 runs (spin-polarised, cell with vacuum): from 42 s (14 atoms, 81 k-points, 4 steps) to 5.0 min (21 atoms, 36 k-points, 6 steps) on 16 vCPUs, summing to 15 min.", "r²SCAN single point, 8 runs (spin-polarised): from 49 s (14 atoms, 182 k-points, cell with vacuum) to 12 min (21 atoms, 78 k-points, cell with vacuum) on 16 vCPUs, summing to 33 min.", "Together these used 14 vCPU-hours.", "These runs were for 5 cuts of its faces together."]}}